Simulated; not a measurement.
{"property": "core-level binding energies and their shifts (XPS)", "surface": "Si₀.₅Ge₀.₅(100)-(2×1), with one H on each dimer atom", "species": "What this step leaves on the surface.", "step": "Ligand exchange on a hydrogen-ended face, on Si₀.₅Ge₀.₅(100)-(2×1), with one H on each dimer atom: SiCl₄ binds at Si–H and loses Cl as HCl", "equation": "Si–H* + SiCl₄ → Si–SiCl₃* + HCl", "notation": "A star marks what is bound to the surface.", "molecules": ["SiCl₄, silicon tetrachloride", "HCl, hydrogen chloride"], "structure_from": "r²SCAN+rVV10 in our DFT code relaxed it, after a search with a learned potential. In that functional the step's energy is +0.45 eV, where a negative one is downhill. That doesn't show that the step occurs, and the product may have lower forms.", "series": ["Core levels after a step on several surfaces: SiCl₄ binds at X–H and loses Cl as HCl, changing the surface", "Core levels after a step on Si₀.₅Ge₀.₅(100)-(2×1), with one H on each dimer atom: MCl₄ binds at Si–H and loses Cl as HCl, changing the central atom M", "Core levels after a step on Si₀.₅Ge₀.₅(100)-(2×1), with one H on each dimer atom: a precursor of Si binds at Si–H and loses Cl as HCl, changing the rest of the precursor"], "slab": "The slab was cut from the bulk crystal, with 7 atomic layers and an H-capped back. The lowest 2 layers and their H are held. Here its cell has 29 Si, 28 Ge, 23 H and 3 Cl in all, on 1.22 nm², which makes 0.82 of the added species per nm². The alloy is one random arrangement, with each layer half Ge and every dimer Si–Ge, whereas Ge gathers at a real face.", "definition": "A binding energy is the energy that takes one electron out of that atom's core shell, with the other electrons relaxed and the nuclei held, as in the main line of an X-ray photoelectron spectrum (XPS). It counts from the clean face's vacuum level, with the substrate's own lines held where they are on the clean face, as spectra are aligned in practice. A measured spectrum counts from the sample's Fermi level, and so lies several eV lower, so it's the distances between the lines here, the substrate's included, that compare with one. A shift is this line less the other, so that a positive one is a higher binding energy. Its initial-state part is the change in the depth of the shell's Kohn–Sham level without a hole, and its final-state part is the rest, which is negative where the hole is better screened. Satellites, multiplets and vibrations are left out.", "method": "Plane-wave PAW DFT in VASP 6.6.1, in r²SCAN, HSE06 and PBEsol, all on that one structure, with a cutoff of 450 eV, real-space projectors, Gaussian smearing of 0.05 eV, a shifted 2×2 mesh, and the Coulomb kernel cut off across the vacuum. The PAW files are Si_GW, Ge_d, H and Cl_GW. Each energy is the difference of two self-consistent total energies, with and without the hole (ΔSCF). The hole is spherical and has no spin, and the rest of the core is frozen. The runs have no spin. The electron leaves the slab. Our own classical correction turns the thin slab, with a hole in every cell, into a thick solid with one hole. It treats the hole as a charge in a layered dielectric (after Komsa and Pasquarello, Phys. Rev. Lett. 110, 095505, 2013), whose permittivity is the slab's own answer to a field in r²SCAN. With a hole the bands' fillings are held, with few or no empty bands, so VASP's warnings of too few bands and of their order are expected. The energy is minimised until a step gains under 3 meV, or for at most 16 steps (twice, if those still gain over 30), in PBEsol from the ground state's orbitals, and then in each other functional from the last one's. That aims at the state which grows out of the ground state, though where the hole pulls an empty level down, electrons can drift into it. Ge's 3d shell is in the valence, so a hole in its 3p shell stands in for one in 3d. HSE06 took one point of that mesh, plus r²SCAN's change from there to the whole mesh. Charges are Bader's, from critic2, and count the hole's own. They're only a rough guide to a shift, since a hole makes its atom's basin swell, and the border between two atoms of one element moves easily. So a species' gain of Bader electrons overstates what the hole draws from the slab, most of all where its atom is bonded to the surface. A bond here is a distance within about 0.4 Å of the sum of two covalent radii. For H that is 0.3 Å, so a line's fragment may be named without an H that bridges to the surface.", "scale": "The calculation gives only differences, so each functional is made to match one measured line of each element, which no shift depends on: Si 2p3/2 at 107.1 eV in SiH4 gas (our estimate from the 107.3 eV that Ozaki et al., 2016 give for Si 2p, which we take for the doublet's centre); Cl 2p3/2 at 207.39 eV in HCl gas (as given by Beach, 1985); Ge 3d5/2 at 36.85 eV in GeH4 gas (our estimate from the unresolved doublet's 36.9 eV in Perry and Jolly, 1973, on a later calibration).", "known_errors": "Our lab check was on bare and ended faces of Si, Ge, diamond and SiC, small organic molecules on Si and Ge, and bare III–V faces. r²SCAN missed 31 measured shifts between two lines of one element in one sample by 0.12 eV on average, or 25% of their mean size (HSE06 by 0.12 eV and PBEsol by 0.14 eV), and by 0.6 at most, and had the right sign in 24 of the 25 of 0.2 eV or more. It missed 6 distances between lines of unlike elements by 0.17 eV on average, or 0.06% (HSE06 by 0.16 eV and PBEsol by 0.24 eV), and by 0.3 at most. In a change of those from one species or surface to another it missed by 0.23 eV, or 25% of the changes' mean size. That met our own marks. It had no case like this one, with such a species on this sort of substrate, so these values' errors may be larger. On the molecules by which we chose the PAW files, r²SCAN's shifts differed on average from those of all-electron PySCF, whose whole core relaxes, by 0.18 eV for Si (7%; 6 molecules; 0.11 eV in the final-state part alone), 0.09 eV for Cl (3%; 7 molecules; 0.03 eV in the final-state part alone) and 0.04 eV for Ge (1%; 5 molecules; 0.10 eV in the final-state part alone). In tests on a few insulators and semiconductors, a line moved by 0.03 eV on average and 0.16 at most with the holes twice as far apart, at the same coverage (21 holes, in PBEsol); by 0.03 eV on average and 0.10 at most with a thicker slab (9 holes, in PBEsol); by 0.01 eV on average and 0.08 at most with a finer k-mesh (15 holes, in PBEsol); by 0.03 eV on average and 0.13 at most with a cutoff of 600 eV and exact projectors (9 holes, in r²SCAN). Between our thin slabs of one compound, the distance of the substrate's own lines from each other varies by up to about 0.4 eV (0.7 in SrTiO₃). No shift of a surface species from a free molecule was checked against measurements, and such a one also has the error of the face's vacuum level. The lines are for this coverage, and include the field of the species in the other cells. In three PBEsol tests outside metals, a quarter of the coverage moved a line by 0.14 to 0.37 eV, or 14 to 27% of the species' change to the vacuum level. A line also depends on its structure: bonds 0.02 Å shorter moved one molecule's Hf 4f by 0.22 eV.", "substrate": {"about": "Its own lines are of a hole on one atom near the clean slab's middle, which is only 4 Å under its outermost atoms, moved by their initial-state shifts to the mean of that element's atoms there.", "binding_energy_eV": {"Si 2p3/2": {"r²SCAN": 103.95, "HSE06": 104.0, "PBEsol": 104.08}, "Ge 3d5/2": {"r²SCAN": 33.63, "HSE06": 33.68, "PBEsol": 33.69}}, "standard_deviation_of_those_atoms'_levels_in_r²SCAN_eV": {"Si": 0.18, "Ge": 0.12}, "electronic_permittivity_in_the_slab's_middle_in_r²SCAN": 12.4, "change_of_the_vacuum_level_from_the_clean_face's_in_r²SCAN_eV": 0.34}, "lines": [{"line": "Si 2p3/2", "atom": "Si1", "which_is": "Si in Cl3Si, bonded to 3 Cl, and to Si of the surface", "atoms_like_it_with_itself": 1, "bond_lengths_ang": {"Cl": [2.05, 2.05, 2.05], "surface Si": [2.32]}, "height_over_the_clean_face's_outermost_heavy_atom_ang": 2.2, "binding_energy_eV": {"r²SCAN": 106.96, "HSE06": 107.05, "PBEsol": 106.8}, "shifts": [{"from": "the substrate's own line", "eV": {"r²SCAN": 3.01, "HSE06": 3.05, "PBEsol": 2.72}, "initial-state_part_in_r²SCAN_eV": 2.0, "final-state_part_in_r²SCAN_eV": 1.01}, {"from": "free SiCl4's Si bonded to 4 Cl", "eV": {"r²SCAN": -3.24, "HSE06": -3.23, "PBEsol": -3.19}, "initial-state_part_in_r²SCAN_eV": -1.19, "final-state_part_in_r²SCAN_eV": -2.05}], "in_r²SCAN": {"bader_charge_without_and_with_the_hole_e": [1.82, 1.3], "species'_gain_of_bader_electrons_with_the_hole": 0.54, "correction_for_the_hole's_images_already_included_eV": 2.73}}, {"line": "Cl 2p3/2", "atom": "Cl2", "which_is": "Cl in Cl3Si, bonded to Si", "atoms_like_it_with_itself": 3, "bond_lengths_ang": {"Si": [2.05]}, "height_over_the_clean_face's_outermost_heavy_atom_ang": 3.0, "binding_energy_eV": {"r²SCAN": 204.41, "HSE06": 204.39, "PBEsol": 204.35}, "shifts": [{"from": "free SiCl4's Cl bonded to Si", "eV": {"r²SCAN": -2.3, "HSE06": -2.33, "PBEsol": -2.35}, "initial-state_part_in_r²SCAN_eV": -0.54, "final-state_part_in_r²SCAN_eV": -1.76}], "in_r²SCAN": {"bader_charge_without_and_with_the_hole_e": [-0.74, 0.0], "species'_gain_of_bader_electrons_with_the_hole": 0.33, "correction_for_the_hole's_images_already_included_eV": 2.87}}, {"line": "Si 2p3/2", "atom": "Si3", "which_is": "surface Si bonded to Si and 2 Ge, and to Si of the species", "atoms_like_it_with_itself": 1, "bond_lengths_ang": {"Si": [2.37], "Ge": [2.4, 2.45], "species Si": [2.32]}, "height_over_the_clean_face's_outermost_heavy_atom_ang": -0.1, "binding_energy_eV": {"r²SCAN": 104.08, "HSE06": 104.16, "PBEsol": 104.2}, "shifts": [{"from": "the substrate's own line", "eV": {"r²SCAN": 0.13, "HSE06": 0.16, "PBEsol": 0.12}, "initial-state_part_in_r²SCAN_eV": 0.03, "final-state_part_in_r²SCAN_eV": 0.1}], "in_r²SCAN": {"bader_charge_without_and_with_the_hole_e": [0.42, -1.05], "correction_for_the_hole's_images_already_included_eV": 2.42}}], "agreement_of_the_functionals": {"shifts_whose_sign_they_agree_on": 4, "shifts_whose_sign_they_disagree_on": 0, "their_mean_span": "0.12 eV, or 5% of the shifts' mean size"}, "clean_face's_top_atoms'_binding_energies_in_r²SCAN_eV": ["Si bonded to H and 3 Ge, 0.0 Å deep: 104.17", "Si bonded to H, Si and 2 Ge, 0.1 Å deep: 104.14", "Si bonded to H, 2 Si and Ge, 0.1 Å deep: 104.13", "Si bonded to Si and 3 Ge, 1.3 Å deep: 103.95"], "structure": {"about": "In Å, with z along the outward normal. The atoms with lines are numbered, and the rest of the species and the slab's nearest atoms follow.", "cell_ang": [[11.067, 0.0, 0.0], [0.0, 11.067, 0.0], [0.0, 0.0, 23.0]], "atoms": ["Si1 0.00 0.00 0.00", "Cl2 -0.45 -1.84 0.79", "Si3 0.38 -0.25 -2.27", "Cl -1.56 1.26 0.45", "Cl 1.67 0.69 0.98", "Si 1.28 1.57 -3.49", "Ge -1.50 -1.22 -3.41", "Ge 2.10 -2.00 -2.23", "H -3.11 3.33 -0.77", "H 2.68 2.94 -0.81", "H -2.95 -2.78 -0.79", "H 2.49 -2.31 -0.77", "Si 2.57 0.27 -4.99", "Ge -0.18 -2.52 -4.99"]}, "run_times": ["the ground state of a slab in VASP, in PBEsol and then r²SCAN, with its answer to a field (83 atoms): 660 s on 16 vCPUs (AMD EPYC).", "the ground state of a slab in VASP, in PBEsol and then r²SCAN and then HSE06 (83 atoms): 900 s on 16 vCPUs (Intel Xeon).", "a core hole of a slab in VASP, in PBEsol and then r²SCAN, 3 runs (83 atoms): 356 to 492 s each on 16 vCPUs (AMD EPYC, Intel Xeon).", "a core hole of a slab in VASP, in PBEsol and then r²SCAN and then HSE06, 3 runs (83 atoms): 672 to 797 s each on 16 vCPUs (Intel Xeon)."]}